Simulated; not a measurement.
{"subject": "Diffusion of one Cu adatom on Cu(100) with Mo in a quarter of its top layer", "series": ["Adatoms on Cu(100) with Mo in a quarter of its top layer, in which the adatom changes", "Cu adatoms on Cu(100), with a solute in a quarter of its top layer, in which the solute changes"], "substrate": "The cell has Cu₇₆Mo₄ and one adatom, in 10.08 × 10.08 Å at 90°, and is 22.6 Å high. It was cut from the fcc crystal (a = 3.564 Å in PBEsol), with close-packed rows along x, and its lowest 32 atoms are held. The added element's arrangement is a chosen model, p(2×2), and wasn't compared with others, such as mixed, clustered or misfitted ones. In PBEsol the slab's moments of over 0.3 μB are of both signs. The clean slab was relaxed in each semilocal method, also from one random shake, which found nothing lower by over 0.02 eV. No other reconstruction was tried, whatever the real face does.", "method": {"PBEsol": "Plane-wave PAW in the DFT code, with a cutoff of 420 eV (the middle of a smooth one), 3 × 3 k-points centred on Γ, Gaussian smearing of 0.15 eV extrapolated to zero, and a dipole correction. Spin is collinear, with a free moment. Each site and saddle is converged to 0.03 eV/Å on DFT's own forces, and each saddle's DFT curvature along its path is negative or nearly zero, unless a doubt says otherwise. Forces had an SCF tolerance of 1e-6 eV an atom, which is looser than the default. Each energy had the default, and the program's search for lower electronic states. In a magnetic slab that search keeps the order of the slab's moments.", "r²SCAN+rVV10": "Converged in the same way at its own lattice constant (-0.1%), with a cutoff of 450 eV. Its points began at PBEsol's, and it had no search of its own for other sites or paths.", "RPBE": "Converged in the same way at its own lattice constant (+3.1%), with a cutoff of 420 eV. Its points began at PBEsol's, and it had no search of its own for other sites or paths.", "search": "The learned potential PET-MAD-S v1.6.0 and then PET-OMAD-S v1.0.0, corrected to this case's 32 PBEsol points, proposed the structures. From 15 unlike places it found 2 sites and traced 3 paths between sites, and 6 exchanges with one surface atom, of which DFT followed the lowest if it came within about 0.6 eV of the hops. Every energy here is DFT's, but which sites a saddle joins, and the stability of each point in other directions, rest on that corrected potential.", "left_out": "The energies have no zero-point or thermal part, and no spin–orbit coupling. The cell is neutral, and the surface has no defects but those named."}, "known_errors": ["No measurement on a strained, capped, alloyed or partly covered metal was compared. Against 87 measured barriers on flat faces, mostly of metals, r²SCAN+rVV10's median error is 26% (0.08 eV), more often too high than too low, which misses our mark of 20%. Between cases that share an adatom or a substrate and differ by over 0.1 eV, it has the right order in 169 of 186 pairs, with a mean error of 47% of the mean difference. The measurements have errors too, and those of different laboratories sometimes differ severalfold. On the 67 that all three have, the median errors are 25% in r²SCAN+rVV10, 26% in PBEsol and 19% in RPBE.", "Against 26 measured adsorption energies of metal atoms, nearly all on metals, r²SCAN+rVV10's median error is 26% (0.53 eV; always guessing the measured median gives 15%), and it binds too strongly in 21. That misses our mark of 10%.", "A harder search from other starts, begun on another potential, was made for 24 random cases of this sort. It changed none of 31 barriers by over 0.03 eV, and 2 more had a value in only one of the searches. Rearranged structures are only met by chance, and it met one over 0.1 eV below the usual search's lowest in 1 of those cases. In one its lowest site was 1.6 eV (20%) higher.", "In 15 random cases on flat metals, two more layers with a finer k-mesh and more vacuum changed barriers by a mean of 0.01 eV (2% of their mean size) and at most 0.03 eV, and adsorption energies by a mean of 0.04 eV (1% or less of their mean size) and at most 0.14 eV. In 1 case the larger cell gave no barrier. In one more the two cells' lowest sites were unlike structures, 2.8 eV apart.", "In 11 random cases on flat metals, a wider cell changed barriers by a mean of 0.01 eV (3% of their mean size) and at most 0.07 eV, and adsorption energies by a mean of 0.04 eV (1% of their mean size) and at most 0.11 eV. In one more the two cells' lowest sites were unlike structures, 1.1 eV apart."], "meanings": "An adsorption energy is from the clean slab and the free atom, and is negative where the atom binds. A barrier for hopping is the highest saddle on the lowest route that was found from the adatom's lowest site to a copy of it, less that site's energy. A structure counts as rearranged, and not as a site, if an atom of the slab has left its place, or if the adatom lies over 2 Å below where it would touch the slab from above (by covalent radii). In an exchange the adatom takes a surface atom's place, and that atom becomes the adatom. Its barrier also counts from the lowest site.", "energies_eV": {"barrier for hopping, in the easiest direction": {"PBEsol": 0.559, "r²SCAN+rVV10": 0.566, "RPBE": 0.421}, "barrier for exchange with a surface atom": {"PBEsol": 0.833, "r²SCAN+rVV10": 0.871, "RPBE": 0.695}, "adsorption energy": {"PBEsol": -3.631, "r²SCAN+rVV10": -3.561, "RPBE": -2.718}}, "agreement_between_methods": ["The barrier for hopping spans 0.145 eV among these 3 methods, or 28% of their mean size.", "The adsorption energy spans 0.913 eV among these 3 methods, or 28% of their mean size.", "Of the easiest hop and exchange, the easiest hop is lower in PBEsol, r²SCAN+rVV10 and RPBE.", "They agree on the sign of each energy that more than one of them gives."], "rates_per_second": {"about": "At 25, 100, 250 and 400 °C, for crossing one copy of that saddle from the site that its barrier counts from, by transition-state theory with no tunnelling or recrossing. Every method takes PBEsol's prefactors, which treat the adatom alone, on a held slab, as a quantum harmonic oscillator. The prefactors haven't been checked against measurements, and an error of 0.1 eV in a barrier changes a rate 49-fold at 25 °C and 5.6-fold at 400 °C.", "hopping, in the easiest direction": {"prefactor": "3.9e12, 3.9e12, 3.9e12, 3.9e12 (from vibrations of 3.2, 4.1 and 5.2 THz at the site, and 3.1 and 5.7 THz across the saddle)", "PBEsol": "1.4e3, 1.1e5, 1.6e7, 2.5e8", "r²SCAN+rVV10": "1.1e3, 8.8e4, 1.4e7, 2.2e8", "RPBE": "3.0e5, 8.0e6, 3.4e8, 2.7e9", "fastest_over_slowest": "2.8e2, 91, 25, 12"}, "exchange with a surface atom": {"prefactor": "3.9e12, 3.9e12, 3.9e12, 3.9e12 (assumed to be that for hopping in the easiest direction, so these rates may be tenfold off or more)", "PBEsol": "3.3e-2, 2.2e1, 3.7e4, 2.3e6", "r²SCAN+rVV10": "7.4e-3, 6.7e0, 1.6e4, 1.2e6", "RPBE": "7.0e0, 1.6e3, 7.8e5, 2.4e7", "fastest_over_slowest": "9.4e2, 2.4e2, 50, 21"}}, "routes_in_PBEsol": {"barrier for hopping, in the easiest direction": "Routes of this height span the whole plane. On the corrected potential one of them has 4 moves, of 2.7, 2.3, 2.7 and 2.3 Å, and advances by (5.0, 5.0) Å.", "barrier for exchange with a surface atom": "On the corrected potential the Cu atom that is pushed out ends 3.3 Å from where the adatom was."}, "sites_and_saddles_in_PBEsol": {"lowest site": {"place": "a fourfold hollow", "nearest_neighbours_A": "1 Cu at 2.38, 2 Cu at 2.43, 1 Mo at 2.48", "height_over_the_clean_slab's_outermost_atom_A": 1.45, "most_displaced_atom_of_the_slab": "Cu, by 0.11 Å", "adatom's_Bader_charge_e": -0.09, "adatom's_Hirshfeld_moment_muB_along_the_top_layer's": -0.06, "change_in_the_work_function_eV": -0.05, "atoms_around_the_adatom_A": "Cu 0.00 0.00 0.00; Cu -1.23 1.23 -1.62; Cu -1.15 -1.37 -1.64; Cu 1.37 1.15 -1.64; Mo 1.41 -1.41 -1.47; Cu 0.12 -0.12 -3.40; Mo 1.37 3.67 -1.44; Mo -3.67 -1.37 -1.44; Cu -2.41 -0.11 -3.41; Cu 0.11 2.41 -3.41"}, "saddle of the hop": {"energy_over_the_lowest_site_eV": 0.559, "place": "0.4 Å from a bridge", "nearest_neighbours_A": "1 Cu at 2.30, 1 Mo at 2.44", "height_over_the_clean_slab's_outermost_atom_A": 1.79, "most_displaced_atom_of_the_slab": "Cu, by 0.08 Å", "adatom's_Bader_charge_e": -0.09, "adatom's_Hirshfeld_moment_muB_along_the_top_layer's": -0.07, "change_in_the_work_function_eV": -0.11, "adatom's_rough_share_of_the_motion_along_the_path": 0.95, "atoms_around_the_adatom_A": "Cu 0.00 0.00 0.00; Cu 0.00 0.94 -2.10; Mo 0.00 -1.61 -1.83; Cu -2.50 0.87 -1.92; Cu 2.50 0.87 -1.92; Cu 2.51 -1.64 -2.02; Cu -2.51 -1.64 -2.02; Mo 0.00 3.43 -1.79; Cu -1.26 -0.38 -3.77; Cu 1.26 -0.38 -3.77"}, "saddle of the exchange": {"energy_over_the_lowest_site_eV": 0.833, "nearest_neighbours_A": "2 Cu at 2.30, 1 Cu at 2.31, 1 Mo at 2.57", "height_over_the_clean_slab's_outermost_atom_A": 0.84, "most_displaced_atom_of_the_slab": "Cu, by 1.54 Å, with its neighbours 2 Cu at 2.30, 1 Cu at 2.31, 1 Mo at 2.57 Å", "adatom's_Bader_charge_e": -0.1, "adatom's_Hirshfeld_moment_muB_along_the_top_layer's": -0.05, "change_in_the_work_function_eV": 0.14, "adatom's_rough_share_of_the_motion_along_the_path": 0.45, "atoms_around_the_adatom_A": "Cu 0.00 0.00 0.00; Cu 1.83 -0.86 -1.10; Cu -0.86 1.83 -1.10; Cu -1.63 -1.63 0.00; Mo 1.71 1.71 -0.85; Cu 0.42 0.42 -2.73; Cu 0.44 -2.08 -2.77; Cu -2.08 0.45 -2.77; Cu -3.47 -0.77 -1.10; Cu -0.77 -3.47 -1.10; Mo 1.72 -3.35 -0.84; Mo -3.35 1.72 -0.84; Cu -2.06 -2.06 -2.73; Cu 2.95 0.46 -2.83; Cu 0.45 2.95 -2.83"}, "other site 1": {"energy_over_the_lowest_site_eV": 0.0, "place": "a fourfold hollow", "nearest_neighbours_A": "1 Cu at 2.38, 2 Cu at 2.43, 1 Mo at 2.48", "height_over_the_clean_slab's_outermost_atom_A": 1.45, "most_displaced_atom_of_the_slab": "Cu, by 0.11 Å", "adatom's_Bader_charge_e": -0.09, "adatom's_Hirshfeld_moment_muB_along_the_top_layer's": -0.06, "change_in_the_work_function_eV": -0.05, "atoms_around_the_adatom_A": "Cu 0.00 0.00 0.00; Cu 1.23 -1.23 -1.62; Cu 1.15 1.37 -1.64; Cu -1.37 -1.15 -1.64; Mo -1.41 1.41 -1.47; Cu -0.12 0.12 -3.40; Mo 3.67 1.37 -1.44; Mo -1.37 -3.67 -1.44; Cu 2.41 0.11 -3.41; Cu -0.11 -2.41 -3.41"}}, "clean_surface": {"work_function_eV": {"PBEsol": 4.53, "r²SCAN+rVV10": 4.48, "RPBE": 4.25}, "top_layer's_d_band_centre_from_the_Fermi_level_eV": {"PBEsol": {"Cu": -2.55, "Mo": -0.34}}, "largest_Hirshfeld_moment_of_an_atom_muB": {"PBEsol": 1.53, "r²SCAN+rVV10": 2.57, "RPBE": 2.37}}, "free_atom": {"moment_muB": {"PBEsol": 1.0, "r²SCAN+rVV10": 1.0, "RPBE": 1.0}}, "run_times": ["r²SCAN+rVV10 relaxation of a bulk metal in the DFT code (1 atoms): 8 s on 8 vCPUs (AMD EPYC).", "r²SCAN+rVV10 relaxation of a clean slab (80 atoms): 1,113 s on 16 vCPUs (AMD EPYC).", "PBEsol relaxation of a bulk metal in the DFT code (1 atoms): 7 s on 8 vCPUs (AMD EPYC).", "PBEsol relaxation of a clean slab, 2 runs (80 atoms): 47 to 479 s each on 16 vCPUs (AMD EPYC).", "search for sites and paths on the learned potential PET-MAD-S v1.6.0 (81 atoms): 427 s on 8 vCPUs (AMD EPYC).", "PBEsol single points that steer the search in the DFT code, 8 runs (81 atoms): 64 to 386 s each on 16 vCPUs (AMD EPYC, Intel Xeon).", "search for sites and paths on the learned potential PET-OMAD-S v1.0.0, corrected to the DFT points so far, 4 runs (81 atoms): 122 to 614 s each on 8 vCPUs (AMD EPYC, Intel Xeon).", "PBEsol points that settle a minimum, and its search for lower states, in the DFT code, 2 runs (81 atoms): 600 to 1,373 s each on 16 vCPUs (AMD EPYC, Intel Xeon).", "PBEsol points that settle a saddle, and its search for lower states, in the DFT code, 5 runs (81 atoms): 677 to 2,655 s each on 16 vCPUs (AMD EPYC, Intel Xeon).", "PBEsol single point of a clean slab, with the search for lower states, in the DFT code (80 atoms): 799 s on 16 vCPUs (Intel Xeon).", "PBEsol states of a free atom in the DFT code (1 atoms): 11 s on 8 vCPUs (AMD EPYC).", "PBEsol single points for the adatom's vibrations in the DFT code, 2 runs (81 atoms): 310 to 348 s each on 16 vCPUs (AMD EPYC).", "r²SCAN+rVV10 single point of a clean slab, with the search for lower states, in the DFT code (80 atoms): 1,355 s on 16 vCPUs (Intel Xeon).", "r²SCAN+rVV10 states of a free atom in the DFT code (1 atoms): 31 s on 8 vCPUs (AMD EPYC).", "r²SCAN+rVV10 points that settle a minimum, and its search for lower states, in the DFT code (81 atoms): 3,258 s on 16 vCPUs (Intel Xeon).", "r²SCAN+rVV10 points that settle a saddle, and its search for lower states, in the DFT code, 4 runs (81 atoms): 914 to 1,365 s each on 16 vCPUs (AMD EPYC, Intel Xeon).", "RPBE relaxation of a bulk metal in the DFT code (1 atoms): 6 s on 8 vCPUs (AMD EPYC).", "RPBE relaxation of a clean slab, 2 runs (80 atoms): 101 to 709 s each on 16 vCPUs (AMD EPYC).", "RPBE single point of a clean slab, with the search for lower states, in the DFT code (80 atoms): 685 s on 16 vCPUs (AMD EPYC).", "RPBE states of a free atom in the DFT code (1 atoms): 11 s on 8 vCPUs (AMD EPYC).", "RPBE points that settle a minimum, and its search for lower states, in the DFT code (81 atoms): 1,202 s on 16 vCPUs (Intel Xeon).", "RPBE points that settle a saddle, and its search for lower states, in the DFT code, 4 runs (81 atoms): 714 to 1,448 s each on 16 vCPUs (AMD EPYC, Intel Xeon)."]}